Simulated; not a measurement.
{"formula": "Tl2BaPuCl8", "space_group": "P2/m", "property": "band gap", "method": {"name": "HSE06, without phonons or spin–orbit coupling", "program": "dft", "known_error": "We have no test on such magnets, and in our tests on four magnetic dioxides of actinides HSE06 missed the measured gap by 0.3 eV on average."}, "notes": ["The least direct gap is taken within one spin.", "HSE06's band edges were sought on its k-mesh, at points where the ground state's bands lie at or near their edges, and where its own levels pointed to a narrower gap. So a place that symmetry doesn't fix is usually taken from those bands, and is only rough.", "Spin–orbit coupling, which is left out, splits a partly filled f shell, and may change this gap markedly.", "Coordinates of k are in the reciprocal axes of the conventional cell.", "The remaining notes are on the crystal's structure and ground state.", "A partly filled 5f shell has several states in r²SCAN, and a calculation can end in one that is up to 0.1 eV per atom above the lowest, with another gap and another ranking of the magnetic orders.", "r²SCAN puts the filled 5f levels of plutonium too high and the empty ones too low, so the real gap may be much wider than r²SCAN's, as it was by 1.5 to 2 eV in our tests of three dioxides.", "r²SCAN+rVV10 can choose the wrong magnetic order, or give one to a crystal that really has none."], "caution": "The crystal's structure or ground state is in some doubt; see the notes after the results.", "structure": {"cell": {"a": 4.858, "b": 9.879, "c": 7.47, "beta": 91.05}, "sites": [["Tl", "2i", 0, 0.2502, 0], ["Ba", "1g", 0.5, 0, 0.5], ["Pu", "1h", 0.5, 0.5, 0.5], ["Cl", "2m", -0.0054, 0, 0.247], ["Cl", "2n", -0.0024, 0.5, 0.2977], ["Cl", "4o", 0.4957, 0.2826, 0.718]], "relaxed_in": "r²SCAN+rVV10", "starting_structure": "a calculated one from the Alexandria database"}, "values": {"band_gap_eV": 0.91, "gap_type": "indirect", "valence_top_at": "zone-boundary point k = (0, 0, 0.5)", "conduction_bottom_at": "zone-boundary point k = (0.5, 0.5, −0.5)", "least_direct_gap_eV": 1.07, "least_direct_gap_at": "near k = (0.5, 0.21, −0.5)", "band_gap_with_spin_orbit_eV": null}, "ground_state": {"method": "r²SCAN+rVV10", "program": "dft", "energy_above_hull_meV_per_atom": 57, "band_gap_eV": 0.26, "band_gap_with_spin_orbit_eV": 0.33, "magnetic_order": "ferromagnetic", "kind_of_order_is_decided_in_this_method": false}, "notes_on_the_results": {"notes": ["Both edges belong to the majority spin.", "HSE06 with spin–orbit coupling isn't set up here for magnets. The change that the coupling makes in r²SCAN+rVV10 would leave a gap of 0.98 eV, but what it does to this partly filled shell there needn't hold in HSE06.", "The remaining notes are on the crystal's structure and ground state.", "The crystal's relaxation moved far from the starting structure.", "The crystal's strongest bonds, judged by their lengths, formed layers before its relaxation, and now form a three-dimensional network.", "The ground state's moments on plutonium are the spins alone, without the orbital moments that spin–orbit coupling brings. The real moments on plutonium, and their order, may be quite different, or they may vanish.", "The magnetic order is undecided, since the lowest states are too close to rank with confidence.", "The magnetic order is in doubt, since the runs that ranked the orders may have filled the orbitals differently."]}, "run_times": {"this_property": ["HSE06 single point with band energies, 2 runs (12 atoms, 24 k-points, bands at 6 k-points, spin-polarised): 8.8 to 36 min each on 16 vCPUs (Intel Xeon).", "PBEsol+U single point, 2 runs (12 atoms, 12 k-points, spin-polarised): 23 to 45 s each on 4 vCPUs (Intel Xeon).", "PBEsol+U search for the lowest filling of the orbitals (12 atoms, 12 k-points, spin-polarised, light settings): 5.0 min on 4 vCPUs (Intel Xeon).", "Together these used 12 vCPU-hours."]}}